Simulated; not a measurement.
{"formula": "ZrNi4Ga2Al", "space_group": "R-3m", "property": "relaxed structure and formation energy", "method": {"name": "r²SCAN", "program": "dft", "known_error": "On alloys and other crystals with few anions or none in our tests, it missed measured formation enthalpies by 0.05 eV per atom and volumes by 1.5% on average. Its competing phases and elements may have used any of our builds. Put on one zero, their energies agreed within 0.13 meV per atom in nine of ten, but about one magnetic run in fifty ended in another state."}, "notes": ["A learned potential took the relaxation's first steps, and DFT finished it. No distortion of lower symmetry was looked for, except any that an order of spins or orbitals brings, so the crystal may be unstable against one.", "The hull is built from a list of measured and predicted phases of these elements, in the same method. Most of those were relaxed by a learned potential and then loosely by DFT, which in a few left the potential's cell as it was.", "In our tests the cohesive energies of 22 transition metals missed by 0.4 eV per atom on average, and a compound carries its elements' errors in proportion.", "The states at the Fermi level are averaged over about 0.1 eV.", "A label such as Ni1 counts that element's sites, in the structure's order.", "Our list of phases has no other structure of this formula, so none was compared."], "structure": {"cell": {"a": 4.026, "c": 22.541}, "sites": [["Zr", "3a", 0, 0, 0], ["Ni", "6c", 0, 0, 0.1301], ["Ni", "6c", 0, 0, 0.3968], ["Ga", "6c", 0, 0, 0.2467], ["Al", "3b", 0, 0, 0.5]], "relaxed_in": "r²SCAN", "before_relaxation": {"source": "a calculated one from the Alexandria database", "space_group": "R-3m", "cell": {"a": 4.097, "c": 22.399}, "sites": [["Zr", "3a", 0, 0, 0], ["Ni", "6c", 0, 0, 0.1292], ["Ni", "6c", 0, 0, 0.3947], ["Ga", "6c", 0, 0, 0.2485], ["Al", "3b", 0, 0, 0.5]]}}, "values": {"formation_energy_eV_per_atom": -0.497, "energy_above_hull_meV_per_atom": 76, "cohesive_energy_eV_per_atom": 4.69, "band_gap_eV": 0.0, "states_at_fermi_level_per_eV_per_atom": 0.6, "unenhanced_sommerfeld_coefficient_mJ_per_K2_per_mol_of_atoms": 1.41, "density_g_per_cm3": 7.75, "volume_Å3_per_atom": 13.18, "magnetic_order": "none", "dimensions_of_bonding": 3, "is_polar": false, "nearest_neighbours_Å": {"Ni–Al": 2.33, "Ni–Ga": 2.38, "Zr–Ni": 2.73}, "neighbours": {"Zr": "8 Ni (6 at 2.73 and 2 at 2.93 Å) and 6 Ga at 3.03 Å", "Ni1": "3 Al at 2.47 Å, 4 Ga (3 at 2.52 and 1 at 2.63 Å), 6 Ni (3 at 2.77 and 3 at 2.85 Å) and 1 Zr at 2.93 Å", "Ni2": "1 Al at 2.33 Å, 3 Ga at 2.38 Å, 3 Zr at 2.73 Å and 3 Ni at 2.77 Å", "Ga": "7 Ni (3 at 2.38, 3 at 2.52 and 1 at 2.63 Å), 3 Al at 2.94 Å and 3 Zr at 3.03 Å", "Al": "8 Ni (2 at 2.33 and 6 at 2.47 Å) [cube]"}, "lowest_mixture_of_other_formulas": [{"formula": "Ni2ZrGa", "space_group": "P6_3/mmc", "share_of_atoms": 0.5, "formation_energy_eV_per_atom": -0.606, "structure_is_from": "OQMD"}, {"formula": "NiAl", "space_group": "Pm-3m", "share_of_atoms": 0.25, "formation_energy_eV_per_atom": -0.676, "structure_is_from": "the Materials Project"}, {"formula": "NiGa", "space_group": "P6/mmm", "share_of_atoms": 0.25, "formation_energy_eV_per_atom": -0.402, "structure_is_by_analogy": true}], "energy_above_that_mixture_meV_per_atom": 76}, "notes_on_the_results": {"notes": ["The formation energy is relative to ω-Zr (lower in r²SCAN than its usual form), ferromagnetic fcc Ni, α-Ga and fcc Al.", "The Ni₂ZrGa in the mixture lies 66 meV per atom below a measured form, which is in space group Fm-3m (COD 1522464).", "The NiGa in the mixture lies 41 meV per atom below a measured form, which is in space group Pm-3m (COD 1523760).", "No lower state came from starting with parallel or opposed spins."]}, "run_times": {"relaxation_and_ground_state": ["The learned potential PET-OMat, first guess at the structure, which DFT may not use (8 atoms): 11 s on 4 vCPUs (AMD EPYC).", "r²SCAN single point, 9 runs (8 atoms): from 7 s (392 k-points, light settings) to 19 s (392 k-points, spin-polarised, light settings) on 4 vCPUs (AMD EPYC), summing to 1.9 min.", "r²SCAN single point, 2 runs (16 atoms, 196 k-points, spin-polarised, light settings): 10 s each on 16 vCPUs (AMD EPYC).", "r²SCAN relaxation (8 atoms, 392 k-points, 7 steps): 20 s on 4 vCPUs (AMD EPYC).", "r²SCAN relaxation (8 atoms, 864 k-points, 4 steps): 10 s on 16 vCPUs (AMD EPYC).", "r²SCAN single point with band energies (8 atoms, 500 k-points, bands at 213 k-points): 8 s on 16 vCPUs (AMD EPYC).", "Together these used 20 vCPU-minutes."]}}